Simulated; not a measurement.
{"series": "Wet etching by HF, with 3 further water molecules: Si(OH)–NHSiH₃, with NHSiH₃ or OSiH₃ on the centre", "what_changes": "the number of OSiH₃ groups on the centre", "about": "These values are gathered from the members' own records, and the series may have further members that aren't given here. A pair of members is compared in the methods that have both. The methods disagree on it if two put it in opposite orders, each by more than any stated margin, and it's otherwise too close to tell if one is within that margin. Signs are counted likewise. A percentage is null where the mean size is within the margin. Agreement between methods doesn't show that they're right.", "quantities": [{"quantity": "the free-energy barrier at 25 °C, in kJ/mol, as the largest rise from the separate reactants, their complex or an intermediate", "methods_and_checks": ["Each cluster is a free molecule, whose name gives the bond that breaks after a dash, or as atoms 1 and 2 of its SMILES, and one step's rate isn't a film's etch rate. The functionals' values are def2-TZVPD single points by PySCF 2.15.1, in SMD water unless another continuum is named, on B3LYP-D4's structures, which a learned potential proposed, and with B3LYP-D4's vibrations. Any CCSD(T) is Psi4 1.11's DLPNO, with MP2's correction to the basis limit and ωB97M-V's solvation. The separate reactants are the cluster alone, and the etchant with its waters, each at 1 mol/L but for water, which is pure. Every method's barrier is along the path whose top is the lowest found by ωB97M-V, though it may start from a minimum beside that path, and every method's highest free energy is on that same path, which needn't be the lowest by the other methods. These calculations missed their check against measurements. ωB97M-V's barriers are 13 kJ/mol (17%) off on average for molecules in water, and order 49 of 53 clearly different pairs rightly, but its differences are about as far off as the measured ones are large. Against films' etch rates it's 27 kJ/mol (30%) off for Si, Ge and their compounds, and 44 (54%) too low for metals' oxides. It orders only 24 of 35 clear pairs of films rightly, and wrongly makes nitride faster than silica in dilute HF, and Ge slower than Si in H₂O₂."], "members": [{"member": "Si(NHSiH₃)₂(OH)–NHSiH₃", "note": "Associative.", "ωB97M-V": 45.4, "PBE0-D3(BJ)": 53.4, "r²SCAN-D4": 44.8, "LC-ωPBE-D3(BJ)": 49.1, "CCSD(T)": 52.6, "ωB97M-V in C-PCM": 55.2}, {"member": "Si(NHSiH₃)(OSiH₃)(OH)–NHSiH₃", "note": "Associative.", "ωB97M-V": 51.8, "PBE0-D3(BJ)": 54.0, "r²SCAN-D4": 48.2, "LC-ωPBE-D3(BJ)": 52.5, "ωB97M-V in C-PCM": 56.3}, {"member": "Si(OSiH₃)₂(OH)–NHSiH₃", "note": "Associative.", "ωB97M-V": 54.0, "PBE0-D3(BJ)": 56.9, "r²SCAN-D4": 47.9, "LC-ωPBE-D3(BJ)": 56.2, "ωB97M-V in C-PCM": 61.0}], "agreement": {"margin": 4.0, "all methods": {"on_each_member's_sign": {"agree": 3, "disagree": 0}, "on_each_pair's_order": {"agree": 0, "disagree": 0, "too_close_to_tell": 3}}, "PBE0-D3(BJ) against ωB97M-V": {"on_each_member's_sign": {"agree": 3, "disagree": 0}, "on_each_pair's_order": {"agree": 0, "disagree": 0, "too_close_to_tell": 3}, "mean_difference": 4.37, "mean_absolute_difference_as_percent_of_the_mean_size": 8.7, "mean_absolute_difference_in_changes_between_members_as_percent_of_their_mean_size": 67.4}, "r²SCAN-D4 against ωB97M-V": {"on_each_member's_sign": {"agree": 3, "disagree": 0}, "on_each_pair's_order": {"agree": 0, "disagree": 0, "too_close_to_tell": 3}, "mean_difference": -3.43, "mean_absolute_difference_as_percent_of_the_mean_size": 6.8, "mean_absolute_difference_in_changes_between_members_as_percent_of_their_mean_size": 64.0}, "LC-ωPBE-D3(BJ) against ωB97M-V": {"on_each_member's_sign": {"agree": 3, "disagree": 0}, "on_each_pair's_order": {"agree": 1, "disagree": 0, "too_close_to_tell": 2}, "mean_difference": 2.2, "mean_absolute_difference_as_percent_of_the_mean_size": 4.4, "mean_absolute_difference_in_changes_between_members_as_percent_of_their_mean_size": 34.9}, "ωB97M-V in C-PCM against ωB97M-V": {"on_each_member's_sign": {"agree": 3, "disagree": 0}, "on_each_pair's_order": {"agree": 1, "disagree": 0, "too_close_to_tell": 2}, "mean_difference": 7.1, "mean_absolute_difference_as_percent_of_the_mean_size": 14.1, "mean_absolute_difference_in_changes_between_members_as_percent_of_their_mean_size": 61.6}}}, {"quantity": "the path's highest free energy above the separate reactants at 25 °C, in kJ/mol", "methods_and_checks": ["Each cluster is a free molecule, whose name gives the bond that breaks after a dash, or as atoms 1 and 2 of its SMILES, and one step's rate isn't a film's etch rate. The functionals' values are def2-TZVPD single points by PySCF 2.15.1, in SMD water unless another continuum is named, on B3LYP-D4's structures, which a learned potential proposed, and with B3LYP-D4's vibrations. Any CCSD(T) is Psi4 1.11's DLPNO, with MP2's correction to the basis limit and ωB97M-V's solvation. The separate reactants are the cluster alone, and the etchant with its waters, each at 1 mol/L but for water, which is pure. Every method's barrier is along the path whose top is the lowest found by ωB97M-V, though it may start from a minimum beside that path, and every method's highest free energy is on that same path, which needn't be the lowest by the other methods. These calculations missed their check against measurements. ωB97M-V's barriers are 13 kJ/mol (17%) off on average for molecules in water, and order 49 of 53 clearly different pairs rightly, but its differences are about as far off as the measured ones are large. Against films' etch rates it's 27 kJ/mol (30%) off for Si, Ge and their compounds, and 44 (54%) too low for metals' oxides. It orders only 24 of 35 clear pairs of films rightly, and wrongly makes nitride faster than silica in dilute HF, and Ge slower than Si in H₂O₂."], "members": [{"member": "Si(NHSiH₃)₂(OH)–NHSiH₃", "ωB97M-V": 45.4, "PBE0-D3(BJ)": 53.4, "r²SCAN-D4": 44.8, "LC-ωPBE-D3(BJ)": 49.1, "CCSD(T)": 52.6, "ωB97M-V in C-PCM": 55.2}, {"member": "Si(NHSiH₃)(OSiH₃)(OH)–NHSiH₃", "ωB97M-V": 51.8, "PBE0-D3(BJ)": 54.0, "r²SCAN-D4": 48.2, "LC-ωPBE-D3(BJ)": 52.5, "ωB97M-V in C-PCM": 56.3}, {"member": "Si(OSiH₃)₂(OH)–NHSiH₃", "ωB97M-V": 54.0, "PBE0-D3(BJ)": 56.9, "r²SCAN-D4": 47.9, "LC-ωPBE-D3(BJ)": 56.2, "ωB97M-V in C-PCM": 61.0}], "agreement": {"margin": 4.0, "all methods": {"on_each_member's_sign": {"agree": 3, "disagree": 0}, "on_each_pair's_order": {"agree": 0, "disagree": 0, "too_close_to_tell": 3}}, "PBE0-D3(BJ) against ωB97M-V": {"on_each_member's_sign": {"agree": 3, "disagree": 0}, "on_each_pair's_order": {"agree": 0, "disagree": 0, "too_close_to_tell": 3}, "mean_difference": 4.37, "mean_absolute_difference_as_percent_of_the_mean_size": 8.7, "mean_absolute_difference_in_changes_between_members_as_percent_of_their_mean_size": 67.4}, "r²SCAN-D4 against ωB97M-V": {"on_each_member's_sign": {"agree": 3, "disagree": 0}, "on_each_pair's_order": {"agree": 0, "disagree": 0, "too_close_to_tell": 3}, "mean_difference": -3.43, "mean_absolute_difference_as_percent_of_the_mean_size": 6.8, "mean_absolute_difference_in_changes_between_members_as_percent_of_their_mean_size": 64.0}, "LC-ωPBE-D3(BJ) against ωB97M-V": {"on_each_member's_sign": {"agree": 3, "disagree": 0}, "on_each_pair's_order": {"agree": 1, "disagree": 0, "too_close_to_tell": 2}, "mean_difference": 2.2, "mean_absolute_difference_as_percent_of_the_mean_size": 4.4, "mean_absolute_difference_in_changes_between_members_as_percent_of_their_mean_size": 34.9}, "ωB97M-V in C-PCM against ωB97M-V": {"on_each_member's_sign": {"agree": 3, "disagree": 0}, "on_each_pair's_order": {"agree": 1, "disagree": 0, "too_close_to_tell": 2}, "mean_difference": 7.1, "mean_absolute_difference_as_percent_of_the_mean_size": 14.1, "mean_absolute_difference_in_changes_between_members_as_percent_of_their_mean_size": 61.6}}}, {"quantity": "the free energy of the whole reaction with the neutral reagent, between separate molecules with no explicit water at 25 °C, in kJ/mol", "methods_and_checks": ["Each cluster is a free molecule, whose name gives the bond that breaks after a dash, or as atoms 1 and 2 of its SMILES, and one step's rate isn't a film's etch rate. The functionals' values are def2-TZVPD single points by PySCF 2.15.1, in SMD water unless another continuum is named, on B3LYP-D4's structures, which a learned potential proposed, and with B3LYP-D4's vibrations. Any CCSD(T) is Psi4 1.11's DLPNO, with MP2's correction to the basis limit and ωB97M-V's solvation. The separate reactants are the cluster alone, and the etchant with its waters, each at 1 mol/L but for water, which is pure.", "Against eight measured equilibria, ωB97M-V's net reactions are 28 kJ/mol (109%) too favourable for the four in which HF replaces a borate's OH, and 6 (47%) off on average for the rest.", "Against the NBS tables (Wagman et al., J. Phys. Chem. Ref. Data 11, Suppl. 2, 1982), ωB97M-V in SMD hydrates a lone HF 14 kJ/mol (43%) too weakly, and a water 4 kJ/mol (16%) too strongly, which by itself makes the side with HF too high."], "members": [{"member": "Si(NHSiH₃)₂(OH)–NHSiH₃", "ωB97M-V": -74.9, "PBE0-D3(BJ)": -68.6, "r²SCAN-D4": -79.8, "LC-ωPBE-D3(BJ)": -66.6, "CCSD(T)": -74.7, "ωB97M-V in C-PCM": -76.6}, {"member": "Si(NHSiH₃)(OSiH₃)(OH)–NHSiH₃", "ωB97M-V": -69.6, "PBE0-D3(BJ)": -64.3, "r²SCAN-D4": -74.9, "LC-ωPBE-D3(BJ)": -61.7, "CCSD(T)": -70.7, "ωB97M-V in C-PCM": -71.9}, {"member": "Si(OSiH₃)₂(OH)–NHSiH₃", "ωB97M-V": -66.9, "PBE0-D3(BJ)": -62.2, "r²SCAN-D4": -71.9, "LC-ωPBE-D3(BJ)": -60.1, "CCSD(T)": -67.8, "ωB97M-V in C-PCM": -69.2}], "agreement": {"margin": 4.0, "all methods": {"on_each_member's_sign": {"agree": 3, "disagree": 0}, "on_each_pair's_order": {"agree": 1, "disagree": 0, "too_close_to_tell": 2}}, "PBE0-D3(BJ) against ωB97M-V": {"on_each_member's_sign": {"agree": 3, "disagree": 0}, "on_each_pair's_order": {"agree": 2, "disagree": 0, "too_close_to_tell": 1}, "mean_difference": 5.43, "mean_absolute_difference_as_percent_of_the_mean_size": 7.7, "mean_absolute_difference_in_changes_between_members_as_percent_of_their_mean_size": 20.0}, "r²SCAN-D4 against ωB97M-V": {"on_each_member's_sign": {"agree": 3, "disagree": 0}, "on_each_pair's_order": {"agree": 2, "disagree": 0, "too_close_to_tell": 1}, "mean_difference": -5.07, "mean_absolute_difference_as_percent_of_the_mean_size": 7.2, "mean_absolute_difference_in_changes_between_members_as_percent_of_their_mean_size": 5.0}, "LC-ωPBE-D3(BJ) against ωB97M-V": {"on_each_member's_sign": {"agree": 3, "disagree": 0}, "on_each_pair's_order": {"agree": 2, "disagree": 0, "too_close_to_tell": 1}, "mean_difference": 7.67, "mean_absolute_difference_as_percent_of_the_mean_size": 10.9, "mean_absolute_difference_in_changes_between_members_as_percent_of_their_mean_size": 18.8}, "CCSD(T) against ωB97M-V": {"on_each_member's_sign": {"agree": 3, "disagree": 0}, "on_each_pair's_order": {"agree": 1, "disagree": 0, "too_close_to_tell": 2}, "mean_difference": -0.6, "mean_absolute_difference_as_percent_of_the_mean_size": 1.0, "mean_absolute_difference_in_changes_between_members_as_percent_of_their_mean_size": 16.3}, "ωB97M-V in C-PCM against ωB97M-V": {"on_each_member's_sign": {"agree": 3, "disagree": 0}, "on_each_pair's_order": {"agree": 2, "disagree": 0, "too_close_to_tell": 1}, "mean_difference": -2.1, "mean_absolute_difference_as_percent_of_the_mean_size": 3.0, "mean_absolute_difference_in_changes_between_members_as_percent_of_their_mean_size": 7.5}}}]}